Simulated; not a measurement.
{"formula": "SrPd2Si2", "space_group": "I4/mmm", "property": "electron–phonon coupling and superconductivity", "method": {"name": "Harmonic phonons and their coupling to the electrons by linear response in r²SCAN, without spin–orbit coupling, and then the isotropic Eliashberg equations, with an assumed μ* of 0.13, the conventional value (arXiv:cond-mat/9604124), which we take at the phonons' root mean square energy", "program": "dft", "known_error": "In our tests on 39 superconductors it gave 0.3 to 5.5 times the measured transition temperature, and typically 1.3 times, on 20 its λ was typically 1.5 times the value inferred from experiment, and a few metals that hardly superconduct, or don't, got transitions of up to 12 K."}, "notes": ["The mesh of phonons stands for a supercell 12 Å wide. The electrons' smearing of 0.4 eV, with which the phonons were calculated, can hide a weak charge-density wave. For the sums over the Fermi surface, the phonons and their coupling were interpolated onto a much denser mesh.", "Spin fluctuations are left out, and if they are strong here they would lower the transition, or remove it.", "Our own script gets the gap at 0 K, which is Δ and not 2Δ, from the isotropic transition by Mitrović's fit, the coherence length from that gap, and the penetration depth from λ and the plasma energy, as means over directions for a crystal without defects."], "caution": "Some of these results are doubtful; see the notes after them.", "values": {"electron_phonon_coupling_lambda": 0.57, "lambda_by_the_element_that_moves": {"Sr": 0.06, "Pd": 0.31, "Si": 0.2}, "three_lowest_branches_share_of_lambda_percent": 41, "most_strongly_coupled_share_of_the_zone_that_gives_half_of_lambda_percent": 41, "superconducting_temperature_K": 2.0, "superconducting_temperature_at_other_mu_star_K": {"0.10": 3.1, "0.16": 1.2}, "superconducting_temperature_anisotropic_K": 2.1, "superconducting_temperature_by_mcmillans_formula_K": 2.4, "superconducting_temperature_by_allen_and_dynes_formula_K": 2.4, "superconducting_gap_meV": 0.31, "gap_spread_percent": 44, "london_penetration_depth_nm": 46, "coherence_length_nm": 270, "sommerfeld_coefficient_with_phonon_enhancement_mJ_per_K2_per_mol_of_formula_units": 10, "states_of_both_spins_at_fermi_level_per_eV_per_atom": 0.54, "plasma_energy_eV": 5.4, "root_mean_square_fermi_speed_1e6_m_per_s": 0.62, "coupling_weighted_logarithmic_mean_phonon_energy_meV": 15, "coupling_weighted_root_mean_square_phonon_energy_meV": 21, "lambda_times_mean_square_phonon_energy_meV2": 260, "phonon_energy_below_which_half_of_lambda_lies_meV": 13, "highest_phonon_energy_meV": 38}, "structure": {"cell": {"a": 4.313, "c": 9.949}, "sites": [["Sr", "2a", 0, 0, 0], ["Pd", "4d", 0, 0.5, 0.25], ["Si", "4e", 0, 0, 0.3733]], "relaxed_in": "r²SCAN", "starting_structure": "a calculated one from the Materials Project"}, "ground_state": {"method": "r²SCAN", "program": "dft", "energy_above_hull_meV_per_atom": 0, "magnetic_order": "none"}, "notes_on_the_results": {"notes": ["The anisotropic transition temperature is from equations that let the gap vary over the Fermi surface, and follow the density of states away from the Fermi level. At a quarter of that temperature, the middle 90% of the states at the Fermi level have gaps of 0.26 to 0.40 meV, a spread of 44% of their mean.", "With an eighth of the points on the mesh for the Fermi surface, λ comes out within 1%, and the transition within 0.1 K. The full mesh's density of states is within 3% of the converged one. The phonons' own mesh wasn't refined. At q = (0.5, 0, 0.5) in the reciprocal axes of the cell that is given, where a distortion would double the primitive cell, the phonons are merely interpolated, so an instability there could be missed."]}, "run_times": {"this_property": ["r²SCAN single point, 2 runs (5 atoms): 7 s (128 k-points) and 11 s (972 k-points) on 4 vCPUs (AMD EPYC).", "r²SCAN relaxation (5 atoms, 400 k-points, 2 steps): 10 s on 4 vCPUs (AMD EPYC).", "r²SCAN DFPT electron–phonon coupling with its ground state, Boltzmann resistivity and Eliashberg equations (5 atoms, 432 k-points, 16-point q-mesh, 8,192-point fine k- and q-mesh): 39 min on 16 vCPUs (AMD EPYC).", "Together these used 10 vCPU-hours."]}}